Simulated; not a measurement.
{"fragment": "IrO2", "formula": "IrO2", "face": "Ir(100)", "about": "Part of a network of reactions for the thermal atomic layer deposition of Ir on itself. The slab was cut from the crystal at rev-vdW-DF2's lattice (a = 3.859 Å), and is 7.7 Å thick, with its lowest 60% of atoms held. In rev-vdW-DF2 its surface energy is 22% above that of the lowest face that was tried, (111). In rev-vdW-DF2's tests of this slab with Cl, CO and an adatom, a finer k-mesh than the energies' moved an energy of adsorption by up to 0.009 eV (0.5%), a wider cell (where the site was the same) by 0.02 eV (0.9%), and more held layers by 0.06 eV (3.3%), where the percentages are of those energies' mean size. This face is as it was cut. A real clean Ir(100) takes on a denser, nearly hexagonal top layer, which many adsorbates undo, and which wasn't calculated.", "method": "Plane-wave PAW DFT. rev-vdW-DF2 made the structures and vibrations, from starts that learned potentials proposed, and r²SCAN+rVV10, optB88-vdW and RPBE are single points on those structures. optB88-vdW is close kin to rev-vdW-DF2, so their agreement shows little, and RPBE has no dispersion, so it binds large fragments too weakly. A star marks what is adsorbed. Each fragment is alone in its cell on a clean face, where a film that grows is crowded and rough. Energies are electronic, with no zero-point energy unless they say so. The slab is Ir80, with its lowest 48 atoms held, in a cell of 1.19 nm² by 25 Å, with a dipole correction. Its k-mesh is 2×2 shifted for structures and 3×3 shifted for energies, which are extrapolated from a Gaussian smearing of 0.2 eV. Each energy had a search for lower electronic states. rev-vdW-DF2's also tested for a magnet, and the other methods have spin only where it found one. Free molecules and solids were relaxed in rev-vdW-DF2 too, in cells and meshes of their own, and each method has one cutoff for them and the slab. Atoms count as bonded within 1.22 times the sum of their covalent radii plus 0.1 Å, and hollows of different stacking aren't told apart. Wavenumbers are with the slab held still, so by the reduced mass the stretch of a bond to one of its atoms is too low, by up to about half where that atom is much the lighter.", "search": "The learned potential PET-MAD relaxed 112 starts, which were made by docking it at random sites. It then tried 64 changes to the lowest. Another learned potential relaxed 144 more starts. DFT relaxed 2 of the proposed structures.", "known_errors": ["Against 9 binding energies of H, O and small molecules on Ru, Rh and Ir, derived from measurements, the mean absolute error was 0.33 eV (29% of the mean size) in rev-vdW-DF2, 0.49 (43%) in r²SCAN+rVV10, 0.33 (29%) in optB88-vdW and 0.29 (25%) in RPBE. In rev-vdW-DF2, all of them were too strong. RPBE's error is mostly that of NH₃ and two alkanes, which it binds too weakly or not at all. In rev-vdW-DF2, 7 differences between them of over 0.2 eV (0.61 on average) were 25% off, and 100% had the right sign. So rev-vdW-DF2 missed our pass mark (0.2 eV and 25%, with differences under 50% off and 85% right in sign). Trends between faces are barely tested. No measured case had a halogen, a precursor or a large ligand, or was on Mo or a compound.", "In all 26 whole reactions that were checked against tabulated enthalpies (of metal halides, carbonyls and RuO₄), all four methods put the way from the gaseous precursor to the film too far uphill, by a mean 1.6 to 1.9 eV a molecule (47% to 57% of the mean size). Their spread doesn't show this error, and how it's shared among the steps is unknown.", "A random 75 early fragments were searched again, about three times as hard and from another seed. In rev-vdW-DF2 that found a state over 0.1 eV lower (3% of a mean formation energy) in 6 of them, by at most 0.8 eV. The larger ones among them had had about 50 to 65 starts on PET-MAD, where later ones have 112."], "adsorption_energy_eV": {"reaction": "IrO2(g) → IrO2*", "unpaired_electrons_in_the_gas": 1, "rev-vdW-DF2": -4.99, "r²SCAN+rVV10": -5.47, "optB88-vdW": -4.91, "RPBE": -3.76, "range": "1.71 eV, 36% of their mean size (0.56 eV without RPBE)", "signs": "agree"}, "formation_energy_eV": {"reaction": "Ir(solid) + 2 H2O(g) → IrO2* + 2 H2(g)", "rev-vdW-DF2": 1.3, "r²SCAN+rVV10": 1.39, "optB88-vdW": 1.11, "RPBE": 1.78, "range": "0.67 eV, 48% of their mean size (0.28 eV without RPBE)", "signs": "agree"}, "desorption": {"about": "Whole, by detailed balance with an ideal gas, assuming that every collision sticks with no barrier, on 15 sites a nm². It may react sooner. The adsorbate's atoms vibrate harmonically on a rigid slab, with imaginary modes and those under 50 cm⁻¹ raised to that, which understates the entropy of what is loosely bound.", "°C": [200, 300, 400], "rev-vdW-DF2_zero_point_change_on_adsorbing_eV": 0.04, "free_energy_of_adsorption_at_10_Pa_eV": {"rev-vdW-DF2": [-3.57, -3.28, -3.0], "r²SCAN+rVV10": [-4.05, -3.76, -3.48], "optB88-vdW": [-3.48, -3.2, -2.92], "RPBE": [-2.34, -2.05, -1.77]}, "log10_rate_constant_per_s": {"rev-vdW-DF2": [-34.2, -25.2, -18.8], "r²SCAN+rVV10": [-39.4, -29.4, -22.4], "optB88-vdW": [-33.4, -24.4, -18.2], "RPBE": [-21.2, -14.4, -9.6], "range": [18.2, 15.0, 12.8], "range_without_RPBE": [6.0, 5.0, 4.2]}}, "in_rev-vdW-DF2": {"bonded": "Ir to 4 Ir; O to 1 Ir (×2)", "bonds_to_the_slab_Å": {"Ir1–Ir(s)": [2.6, 2.6, 2.66, 2.66], "O2–Ir(s)": [1.96], "O3–Ir(s)": [1.96]}, "own_bonds_Å": {"Ir1–O2": 1.87, "Ir1–O3": 1.87}, "bader_charge_e": -0.76, "bader_charges_e": {"Ir1": 0.72, "O2": -0.74, "O3": -0.74}, "work_function_eV": {"clean": 5.81, "with_it": 5.86}, "d_band_centre_of_the_bonded_atoms_when_clean_eV": -2.02, "largest_move_of_a_slab_atom_Å": 0.26, "wavenumbers_cm-1": "74 108 129 148 186 401 404 653 668", "poses_and_their_eV_above_it_on_the_structures_mesh": [["Ir to 4 Ir; O to 1 Ir (×2)", 0.0], ["Ir to 4 Ir; O to 2 Ir", 0.08]], "structure_Å": "Ir1 0.00 0.00 1.77; O2 -1.30 1.30 2.11; O3 1.30 -1.30 2.11; Ir(s) -1.50 1.50 0.17; Ir(s) -1.39 -1.39 0.06; Ir(s) 1.39 1.39 0.06; Ir(s) 1.50 -1.50 0.17"}, "run_times": ["a search for a fragment's poses with the learned potential PET-MAD (83 atoms): 462 s on 16 vCPUs (Intel Xeon).", "relaxations with a learned potential, and not DFT (83 atoms): 25 s on one shared H100.", "rev-vdW-DF2 relaxation of a slab, 3 runs (80 to 83 atoms): 58 to 280 s each on 16 vCPUs (AMD EPYC, Intel Xeon).", "rev-vdW-DF2 single point on a slab, with a search for lower electronic states, 4 runs (80 to 83 atoms): 29 to 641 s each on 16 vCPUs (AMD EPYC).", "r²SCAN+rVV10 single point on a slab, with a search for lower electronic states, 2 runs (80 to 83 atoms): 193 to 242 s each on 16 vCPUs (AMD EPYC).", "optB88-vdW single point on a slab, with a search for lower electronic states, 2 runs (80 to 83 atoms): 49 to 91 s each on 16 vCPUs (AMD EPYC).", "RPBE single point on a slab, with a search for lower electronic states, 2 runs (80 to 83 atoms): 44 to 56 s each on 16 vCPUs (AMD EPYC).", "rev-vdW-DF2 force constants of an adsorbate by finite differences in the DFT code (83 atoms): 395 s on 16 vCPUs (AMD EPYC)."]}